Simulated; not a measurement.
{"formula": "Ca3La3Si4", "space_group": "Amm2", "property": "electric field gradients and quadrupole couplings", "method": {"name": "r²SCAN", "program": "dft", "known_error": "In our tests on 74 crystals, 83 quadrupole couplings of various elements lay typically 10% from the measured ones, and within 25% four times in five, though small ones can be far off."}, "notes": ["The gradients are for atoms at rest. Vzz is the tensor's principal value of largest size. A coupling is the size of eQVzz/h, for the isotope's tabulated quadrupole moment Q (Stone, IAEA, INDC(NDS)-0833, 2021). A site's number counts its element's sites in the structure's order."], "caution": "Some of these results are doubtful; see the notes after them.", "values": {"sites": {"Ca1": {"Vzz_1e21_V_per_m2": 1.07, "asymmetry": 1.0, "isotope": "43Ca", "quadrupole_coupling_size_MHz": 1.06, "highest_NQR_line_MHz": 0.203}, "Ca2": {"Vzz_1e21_V_per_m2": 2.09, "asymmetry": 0.16, "isotope": "43Ca", "quadrupole_coupling_size_MHz": 2.06, "highest_NQR_line_MHz": 0.44}, "La1": {"Vzz_1e21_V_per_m2": 8.84, "asymmetry": 0.17, "Vzz_axis": "along b", "isotope": "139La", "quadrupole_coupling_size_MHz": 44.0, "highest_NQR_line_MHz": 9.41}, "La2": {"Vzz_1e21_V_per_m2": 11.9, "asymmetry": 0.14, "Vzz_axis": "along c", "isotope": "139La", "quadrupole_coupling_size_MHz": 59.4, "highest_NQR_line_MHz": 12.7}, "Si1": {"Vzz_1e21_V_per_m2": 3.18, "asymmetry": 0.23}, "Si2": {"Vzz_1e21_V_per_m2": 2.51, "asymmetry": 0.15}, "Si3": {"Vzz_1e21_V_per_m2": 2.45, "asymmetry": 0.02}}}, "structure": {"cell": {"a": 4.535, "b": 10.972, "c": 11.002}, "sites": [["Ca", "2a", 0, 0, 0], ["Ca", "4e", 0.5, 0.2472, 0.0731], ["La", "2a", 0, 0, 0.6498], ["La", "4d", 0, 0.1771, 0.3234], ["Si", "2b", 0.5, 0, 0.2144], ["Si", "2b", 0.5, 0, 0.4342], ["Si", "4e", 0.5, 0.1107, 0.8228]], "relaxed_in": "r²SCAN", "starting_structure": "a calculated one from the Alexandria database"}, "ground_state": {"method": "r²SCAN", "program": "dft", "energy_above_hull_meV_per_atom": 27, "magnetic_order": "none"}, "notes_on_the_results": {"notes": ["At Ca1, Ca2, Si1, Si2 and Si3, a coarser mesh of k-points may change the gradient by up to a quarter, or by 0.04 × 10²¹ V/m² where it is small.", "Where the asymmetry is near 1, Vzz's sign and axis say little."]}, "run_times": {"this_property": ["r²SCAN single point with electric field gradients, 2 runs (10 atoms): 17 s (640 k-points) and 47 s (1,458 k-points) on 16 vCPUs (AMD EPYC)."]}}